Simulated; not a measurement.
{"series": "Interstitial H at the interface, for amorphous Al₂O₃ between electrodes, by the electrode", "what_changes": "the electrode", "about": "These values are gathered from the members' own records, and the series may have further members that aren't given here. A pair of members is compared in the methods that have both. The methods disagree on it if two put it in opposite orders, each by more than any stated margin, and it's otherwise too close to tell if one is within that margin. Signs are counted likewise. A percentage is null where the mean size is within the margin. Agreement between methods doesn't show that they're right.", "quantities": [{"quantity": "the formation energy at the electrode's Fermi level, with atoms from their elements, in eV", "methods_and_checks": ["Plane-wave PAW DFT, with waves that fade out about a cutoff of 510 eV and end at 561, a shifted 2×2×1 k-mesh and 0.2 eV of Gaussian smearing, extrapolated to none. The meta-GGA r²SCAN relaxed all the atoms, and so did the screened hybrid HSE06 for a defect that was put over 3.5 Å into the oxide. The other values, with the meta-GGA LAK's and the GGA PBEsol's, are single points on r²SCAN's structures. Each functional's last run had a search for lower electronic states, and a free spin unless a note says otherwise. A hybrid gives the oxide the widest gap of these, and is the least suited to the metal. Against 10 measured barriers for electrons, in stacks with stoichiometric interfaces, HSE06 was 1.34 eV off on average (42% of their size), mostly too low. That failed our check, as it did no better between like cases than predicting no change. Against 8 measured barriers for electrons, in stacks with oxidised interfaces, HSE06 was 0.80 eV off on average (25% of their size), mostly too low. That failed our check, as it did no better between like cases than predicting no change. A defect's shift of the barrier had the measured sign in 9 of 9 cases in HSE06, as a median over sites, though 7 of those medians were under 0.1 eV. No formation energy or size of a shift was checked. The members also differ in their sites' own bonding. Each stack has its own density, of 6 to 11 × 10¹³ defects per cm², and no energy is corrected to a lone defect."], "members": [{"member": "Mo(110) with 6.2 more O per nm², 1.1 Å from the electrode's outer plane at interface 1", "HSE06": -0.63, "LAK": -0.54, "r²SCAN": -0.55, "PBEsol": -0.62}, {"member": "Mo(110), 1.3 Å from the electrode's outer plane at interface 1", "HSE06": -0.66, "LAK": -0.57, "r²SCAN": -0.6, "PBEsol": -0.71}, {"member": "Pt(111), 1.1 Å from the electrode's outer plane at interface 1", "note": "With a free spin HSE06 makes a false magnet of this electrode (0.50 μB on its average atom), so its values here have no spin. With a free spin LAK makes a false magnet of this electrode (0.47 μB on its average atom), so its values here have no spin. In r²SCAN this glass's bands lie about 0.5 eV lower in its middle than near its faces, which a charged defect feels, and which the given edges average out. ", "HSE06": -0.49, "LAK": -0.27, "r²SCAN": -0.41, "PBEsol": -0.57}, {"member": "Ru(0001), 1.1 Å from the electrode's outer plane at interface 1", "note": "With a free spin HSE06 makes a false magnet of this electrode (0.30 μB on its average atom), so its values here have no spin. ", "HSE06": -0.73, "LAK": -0.55, "r²SCAN": -0.66, "PBEsol": -0.81}, {"member": "TiN(001) with 5.2 more O per nm², 2.5 Å from the electrode's outer plane at interface 1", "note": "The defect's forces on r²SCAN's structure reach 0.6 eV/Å in PBEsol, so a relaxation of its own would lower that energy. ", "LAK": -0.04}, {"member": "TiN(001), 1.1 Å from the electrode's outer plane at interface 1", "note": "The defect's forces on r²SCAN's structure reach 0.6 eV/Å in PBEsol, so a relaxation of its own would lower that energy. In r²SCAN this glass's bands lie about 0.6 eV lower in its middle than near its faces, which a charged defect feels, and which the given edges average out. ", "HSE06": 0.86, "LAK": 1.03, "r²SCAN": 0.95, "PBEsol": 0.7}, {"member": "W(110) with 6.2 more O per nm², 1.2 Å from the electrode's outer plane at interface 1", "HSE06": -0.61, "LAK": -0.52, "r²SCAN": -0.58, "PBEsol": -0.68}, {"member": "W(110), 1.1 Å from the electrode's outer plane at interface 1", "note": "The barrier's shift is this form's, and not the defect's in general. In r²SCAN another form, in which no atom has left its site, is 0.14 eV higher, and at this cell's density shifts it by +0.01 eV instead of −0.15. ", "HSE06": -0.83, "LAK": -0.71, "r²SCAN": -0.76, "PBEsol": -0.72}]}, {"quantity": "the shift of the electron barrier at the nearer interface, scaled in proportion to 10¹⁴ defects per cm², in eV", "methods_and_checks": ["Plane-wave PAW DFT, with waves that fade out about a cutoff of 510 eV and end at 561, a shifted 2×2×1 k-mesh and 0.2 eV of Gaussian smearing, extrapolated to none. The meta-GGA r²SCAN relaxed all the atoms, and so did the screened hybrid HSE06 for a defect that was put over 3.5 Å into the oxide. The other values, with the meta-GGA LAK's and the GGA PBEsol's, are single points on r²SCAN's structures. Each functional's last run had a search for lower electronic states, and a free spin unless a note says otherwise. A hybrid gives the oxide the widest gap of these, and is the least suited to the metal. Against 10 measured barriers for electrons, in stacks with stoichiometric interfaces, HSE06 was 1.34 eV off on average (42% of their size), mostly too low. That failed our check, as it did no better between like cases than predicting no change. Against 8 measured barriers for electrons, in stacks with oxidised interfaces, HSE06 was 0.80 eV off on average (25% of their size), mostly too low. That failed our check, as it did no better between like cases than predicting no change. A defect's shift of the barrier had the measured sign in 9 of 9 cases in HSE06, as a median over sites, though 7 of those medians were under 0.1 eV. No formation energy or size of a shift was checked. The members also differ in their sites' own bonding. Each stack has its own density, of 6 to 11 × 10¹³ defects per cm², and no energy is corrected to a lone defect."], "members": [{"member": "Mo(110) with 6.2 more O per nm², 1.1 Å from the electrode's outer plane at interface 1", "HSE06": 0.01, "LAK": 0.02, "r²SCAN": 0.02, "PBEsol": 0.01}, {"member": "Mo(110), 1.3 Å from the electrode's outer plane at interface 1", "HSE06": 0.0, "LAK": 0.01, "r²SCAN": 0.01, "PBEsol": 0.0}, {"member": "Pt(111), 1.1 Å from the electrode's outer plane at interface 1", "note": "With a free spin HSE06 makes a false magnet of this electrode (0.50 μB on its average atom), so its values here have no spin. With a free spin LAK makes a false magnet of this electrode (0.47 μB on its average atom), so its values here have no spin. In r²SCAN this glass's bands lie about 0.5 eV lower in its middle than near its faces, which a charged defect feels, and which the given edges average out. ", "HSE06": 0.0, "LAK": -0.01, "r²SCAN": -0.01, "PBEsol": -0.01}, {"member": "Ru(0001), 1.1 Å from the electrode's outer plane at interface 1", "note": "With a free spin HSE06 makes a false magnet of this electrode (0.30 μB on its average atom), so its values here have no spin. ", "HSE06": 0.02, "LAK": 0.01, "r²SCAN": 0.0, "PBEsol": 0.0}, {"member": "TiN(001) with 5.2 more O per nm², 2.5 Å from the electrode's outer plane at interface 1", "note": "The defect's forces on r²SCAN's structure reach 0.6 eV/Å in PBEsol, so a relaxation of its own would lower that energy. ", "HSE06": -0.44, "LAK": -0.42, "r²SCAN": -0.41, "PBEsol": -0.37}, {"member": "TiN(001), 1.1 Å from the electrode's outer plane at interface 1", "note": "The defect's forces on r²SCAN's structure reach 0.6 eV/Å in PBEsol, so a relaxation of its own would lower that energy. In r²SCAN this glass's bands lie about 0.6 eV lower in its middle than near its faces, which a charged defect feels, and which the given edges average out. ", "HSE06": -0.08, "LAK": -0.08, "r²SCAN": -0.08, "PBEsol": -0.08}, {"member": "W(110) with 6.2 more O per nm², 1.2 Å from the electrode's outer plane at interface 1", "HSE06": 0.01, "LAK": 0.01, "r²SCAN": 0.01, "PBEsol": 0.0}, {"member": "W(110), 1.1 Å from the electrode's outer plane at interface 1", "note": "The barrier's shift is this form's, and not the defect's in general. In r²SCAN another form, in which no atom has left its site, is 0.14 eV higher, and at this cell's density shifts it by +0.01 eV instead of −0.15. ", "HSE06": -0.18, "LAK": -0.19, "r²SCAN": -0.17}]}]}